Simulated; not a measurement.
{"formula": "Na3U2TiS6", "space_group": "C2/m", "property": "relaxed structure and formation energy", "method": {"name": "r²SCAN", "program": "dft", "known_error": "On compounds of Pa to Cm in our tests, with or without rVV10, it missed over 50 measured formation enthalpies by 0.07 to 0.08 eV per atom and 147 volumes by 2.2% on average. Its competing phases and elements may have used any of our builds. Put on one zero, their energies agreed within 0.13 meV per atom in nine of ten, but about one magnetic run in fifty ended in another state."}, "notes": ["A learned potential took the relaxation's first steps, and DFT finished it. No distortion of lower symmetry was looked for, except any that an order of spins or orbitals brings, so the crystal may be unstable against one.", "The values with spin–orbit coupling rest on a further run, with no atom moved and the spins started along c. All the others leave it out. With Pa to Cm we haven't tested the coupling's effect on the formation energy against measurement, and it can differ much between functionals and between programs.", "The hull is built from a list of measured and predicted phases of these elements, in the same method. Most of those were relaxed by a learned potential and then loosely by DFT, which in a few left the potential's cell as it was.", "In our tests the cohesive energies of 22 transition metals missed by 0.4 eV per atom on average, and a compound carries its elements' errors in proportion.", "In our tests the cohesive energies of Th to Cm missed by up to 1 eV per atom.", "The states at the Fermi level are averaged over about 0.1 eV.", "A label such as Na1 counts that element's sites, in the structure's order.", "The formation energy is relative to bcc Na, α-U, ω-Ti (lower in r²SCAN than its usual form) and orthorhombic S₈.", "Our list of phases has no other structure of this formula, so none was compared.", "A partly filled 5f shell has several states in r²SCAN, and a calculation can end in one that is up to 0.1 eV per atom above the lowest, with another gap and another ranking of the magnetic orders.", "The moments on uranium are the spins alone, without the orbital moment, which opposes the spin and is usually as large or larger. The real moments on uranium, and their order, may be quite different, or they may vanish.", "Uranium has no stable isotope, so this crystal is radioactive.", "r²SCAN puts the filled 5f levels of uranium too high and the empty ones too low, which can close a gap, and then makes its magnetic order unreliable.", "Without a U, r²SCAN can turn an insulating sulfide or selenide with moments into a metal, as r²SCAN did GaV₄S₈ in our tests, though most such metals had no gap in HSE06 either.", "r²SCAN can give a metal moments that are too large, or that the real one lacks, and can choose the wrong order."], "caution": "Some of these results are doubtful; see the notes after them.", "values": {"formation_energy_eV_per_atom": -1.694, "energy_above_hull_meV_per_atom": 27, "cohesive_energy_eV_per_atom": 4.74, "band_gap_eV": 0.0, "states_at_fermi_level_per_eV_per_atom": 0.26, "unenhanced_sommerfeld_coefficient_mJ_per_K2_per_mol_of_atoms": 0.62, "density_g_per_cm3": 4.95, "volume_Å3_per_atom": 21.94, "magnetic_order": "ferromagnetic", "kind_of_order_is_decided_in_this_method": false, "net_moment_μB_per_formula_unit": 7.0, "formation_energy_with_spin_orbit_eV_per_atom": -1.687, "band_gap_with_spin_orbit_eV": 0.0, "states_at_fermi_level_with_spin_orbit_per_eV_per_atom": 0.3, "dimensions_of_bonding": 3, "is_polar": false, "nearest_neighbours_Å": {"Ti–S": 2.61, "U–S": 2.75, "Na–S": 2.85}, "neighbours": {"Na1": "6 S (4 at 2.85 and 2 at 2.99 Å) [NaS₆ octahedron, angles 81 to 99°]", "Na2": "6 S (4 at 2.86 and 2 at 2.98 Å) [NaS₆ octahedron, angles 81 to 96°]", "U": "6 S (2 at 2.75 and 4 at 2.76 Å) [US₆ octahedron, angles 84 to 93°]", "Ti": "6 S (2 at 2.61 and 4 at 2.62 Å) [TiS₆ octahedron]", "S1": "1 Ti at 2.61 Å, 2 U at 2.75 Å and 3 Na (2 at 2.86 and 1 at 2.99 Å)", "S2": "1 Ti at 2.62 Å, 2 U at 2.76 Å and 3 Na (1 at 2.85, 1 at 2.86 and 1 at 2.98 Å)"}, "shortest_distances_of_other_pairs_Å": {"Na–Na": 3.9, "U–U": 3.9, "U–Ti": 3.9}, "lowest_mixture_of_other_formulas": [{"formula": "Na2US3", "space_group": "C2/m", "share_of_atoms": 0.5, "formation_energy_eV_per_atom": -1.719, "structure_is_from": "the Materials Project"}, {"formula": "NaUS2", "space_group": "R-3m", "share_of_atoms": 0.333, "formation_energy_eV_per_atom": -1.759, "structure_is_from": "our own calculations"}, {"formula": "TiS", "space_group": "P-6m2", "share_of_atoms": 0.167, "formation_energy_eV_per_atom": -1.651, "structure_is_from": "the Materials Project"}], "energy_above_that_mixture_meV_per_atom": 27}, "structure": {"cell": {"a": 6.761, "b": 11.718, "c": 7.02, "beta": 108.73}, "sites": [["Na", "2a", 0, 0, 0], ["Na", "4g", 0, 0.3338, 0], ["U", "4h", 0, 0.1669, 0.5], ["Ti", "2d", 0, 0.5, 0.5], ["S", "4i", 0.258, 0, 0.7247], ["S", "8j", 0.2346, 0.3414, 0.7269]], "relaxed_in": "r²SCAN", "before_relaxation": {"source": "a calculated one from the Alexandria database", "space_group": "C2/m", "cell": {"a": 6.645, "b": 11.517, "c": 7.133, "beta": 108.15}, "sites": [["Na", "2a", 0, 0, 0], ["Na", "4g", 0, 0.3321, 0], ["U", "4h", 0, 0.1667, 0.5], ["Ti", "2d", 0, 0.5, 0.5], ["S", "4i", 0.2587, 0, 0.7238], ["S", "8j", 0.2334, 0.3418, 0.7252]]}}, "notes_on_the_results": {"notes": ["Through its 6 S, each Na shares edges with 6 Na, 4 U and 2 Ti, and corners with 4 U and 2 Ti. Through its 6 S, U shares edges with 6 Na, 3 U and 3 Ti, and corners with 6 Na. Through its 6 S, Ti shares edges with 6 Na and 6 U, and corners with 6 Na.", "The magnetic order is undecided, since the lowest states are too close to rank with confidence."]}, "run_times": {"relaxation_and_ground_state": ["The learned potential PET-OMat, first guess at the structure, which DFT may not use (12 atoms): 7 s on 4 vCPUs (AMD EPYC).", "r²SCAN single point, 2 runs (12 atoms): 17 s (135 k-points, light settings) and 36 s (36 k-points, spin-polarised) on 4 vCPUs (Intel Xeon).", "r²SCAN single point, 15 runs (spin-polarised): from 17 s (12 atoms, 135 k-points, light settings) to 4.4 min (48 atoms, 128 k-points) on 16 vCPUs, summing to 12 min.", "r²SCAN relaxation (12 atoms, 160 k-points, spin-polarised, 7 steps): 4.5 min on 16 vCPUs (Intel Xeon).", "r²SCAN relaxation (48 atoms, 45 k-points, spin-polarised, 6 steps): 49 min on 32 vCPUs (Intel Xeon).", "r²SCAN single point, 7 runs (spin-polarised, light settings): from 19 s (12 atoms, 135 k-points) to 6.0 min (24 atoms, 80 k-points) on 16 vCPUs, summing to 16 min.", "r²SCAN relaxation, with its SCF unconverged (48 atoms, 45 k-points, spin-polarised): 2.8 min on 16 vCPUs (AMD EPYC).", "r²SCAN single point with band energies, 2 runs (12 atoms, 8×8×8 k-mesh, spin-polarised): 46 s (bands at 272 k-points) and 51 s (bands at 18 k-points) on 16 vCPUs (Intel Xeon).", "r²SCAN single point with density of states (12 atoms, 80 k-points, 640-point k-mesh for the density of states, spin-polarised): 12 s on 16 vCPUs (AMD EPYC).", "r²SCAN+SOC single point with density of states (12 atoms, 80 k-points, 640-point k-mesh for the density of states): 1.8 min on 16 vCPUs (Intel Xeon).", "Together these used 37 vCPU-hours."]}}